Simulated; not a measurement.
{"formula": "SrBiTeO6", "space_group": "P-31c", "property": "electric field gradients and quadrupole couplings", "method": {"name": "r²SCAN", "program": "dft", "known_error": "In our tests on 74 crystals, none a known magnet or with a U, 83 quadrupole couplings lay typically 10% from the measured ones, but small ones can be far off, and in four salts with nearly degenerate d orbitals Fe's Mössbauer splittings were mostly 1.6 to 3 times too large."}, "notes": ["The gradients are for atoms at rest. Vzz is the tensor's principal value of largest size. A coupling is the size of eQVzz/h, for the isotope's tabulated quadrupole moment Q (Stone, IAEA, INDC(NDS)-0833, 2021, and for Bi arXiv:2503.19488). The gradients are calculated with harder PAW data than usual, which can change the gradients at elements other than Bi by about a tenth.", "Spin–orbit coupling is left out, which can move the gradients at and beside Bi and Te. In our tests it moved some heavy elements' by next to nothing, and Bi's in Bi₂Se₃ by over half.", "The gradients are those of the magnetic state, whose order, uneven filling of the orbitals or slight distortion can give a site a gradient or an asymmetry that the structure's symmetry forbids. Where it makes a site's atoms differ, the largest is given. An NQR line leaves out the hyperfine field of that order, which would split it.", "The remaining notes are on the crystal's structure and ground state.", "Without a U, r²SCAN can turn an insulating oxide or halide with moments into a metal.", "r²SCAN can give a metal moments that are too large, or that the real one lacks, and can choose the wrong order.", "By the formula's charges, its Bi or Te has a partly filled s shell, so in the real crystal those ions may split into two valences, and have no moments. In our tests the lowest forms of BaBiO₃, SrBiO₃ and BiO₂ had two Bi sites and no moments."], "caution": "Some of these results are doubtful; see the notes after them.", "structure": {"cell": {"a": 5.583, "c": 10.432}, "sites": [["Sr", "2b", 0, 0, 0], ["Bi", "2c", "1/3", "2/3", 0.25], ["Te", "2d", "2/3", "1/3", 0.25], ["O", "12i", 0.0405, 0.3911, 0.6432]], "relaxed_in": "r²SCAN", "starting_structure": "a calculated one from the Alexandria database"}, "values": {"sites": {"Sr": {"Vzz_1e21_V_per_m2": -1.14, "asymmetry": 0.0, "isotope": "87Sr", "quadrupole_coupling_size_MHz": 8.37, "highest_NQR_line_MHz": 1.4}, "Bi": {"Vzz_1e21_V_per_m2": 17.8, "asymmetry": 0.0, "Vzz_axis": "along c", "isotope": "209Bi", "quadrupole_coupling_size_MHz": 182, "highest_NQR_line_MHz": 30.3}, "Te": {"Vzz_1e21_V_per_m2": 2.77, "asymmetry": 0.0}, "O": {"Vzz_1e21_V_per_m2": 10.3, "asymmetry": 0.8, "isotope": "17O", "quadrupole_coupling_size_MHz": 6.4, "highest_NQR_line_MHz": 1.75}}}, "ground_state": {"method": "r²SCAN", "program": "dft", "energy_above_hull_meV_per_atom": 68, "magnetic_order": "ferromagnetic", "kind_of_order_is_decided_in_this_method": false}, "notes_on_the_results": {"notes": ["By Löwdin's projections, Bi's p orbital along the axis of Vzz holds 0.50 electrons, and the two across it 0.54 each on average. These counts move charge from anions to cations, so they compare only between sites with like neighbours, and to about 0.03 electron. In our tests an imbalance of under 0.2 electron followed the gradient poorly.", "At Sr, Te and O, a coarser mesh of k-points may change the gradient by up to a quarter, or by 0.04 × 10²¹ V/m² where it is small.", "Where the asymmetry is near 1, Vzz's sign and axis say little.", "The remaining notes are on the crystal's structure and ground state.", "The magnetic order is undecided, since no order with opposed spins was tried."]}, "run_times": {"this_property": ["r²SCAN single point with electric field gradients, 2 runs (18 atoms, spin-polarised, 800 eV cutoff): 73 s (405 k-points) and 1.8 min (726 k-points) on 16 vCPUs (AMD EPYC).", "r²SCAN single point (18 atoms, 405 k-points, spin-polarised): 32 s on 16 vCPUs (AMD EPYC).", "Together these used 56 vCPU-minutes."]}}